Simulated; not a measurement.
{"formula": "Cs2HPO3", "space_group": "Pnma", "property": "refractive index and optical absorption", "method": {"name": "r²SCAN by independent particles, moved to HSE06's gap, without excitons, local fields, phonons or spin–orbit coupling", "program": "dft", "known_error": "In our tests on 54 crystals with direct gaps over 1.2 eV, it missed the refractive index measured below the gap by 3% on average, while Abbe numbers were about a quarter too high, and absorption near the edge was often only half the measured."}, "notes": ["The onsets share the error of HSE06's gap. In our tests on 19 crystals other than halides to which it gave over 6 eV, HSE06 missed the measured gap, mostly an edge of absorption, by 0.65 eV on average, and was usually too narrow.", "Coordinates of k are in the reciprocal axes of the conventional cell.", "The remaining notes are on the crystal's structure and ground state.", "The gap in r²SCAN is typically 20 to 30% too narrow, by our tests."], "values": {"refractive_index_at_long_wavelengths": 1.6, "electronic_permittivity": 2.56, "refractive_index_at_589_nm": 1.61, "refractive_index_at_589_nm_by_polarisation": {"along a": 1.62, "along b": 1.61, "along c": 1.61}, "birefringence_at_long_wavelengths": 0.008, "birefringence_at_589_nm": 0.01, "abbe_number": 58, "onset_of_direct_absorption_at_1_per_μm_eV": 6.68, "onset_above_band_gap_eV": 0.15, "onset_of_direct_absorption_at_10_per_μm_eV": 7.34, "direct_absorption_at_589_nm_per_μm": 0, "efficiency_of_an_ideal_solar_cell_0.5_μm_thick_by_direct_absorption_percent": 0.0}, "structure": {"cell": {"a": 8.261, "b": 6.415, "c": 11.029}, "sites": [["Cs", "4c", 0.0045, 0.25, 0.2203], ["Cs", "4c", 0.1645, 0.25, 0.581], ["H", "4c", 0.061, 0.25, 0.931], ["P", "4c", 0.2347, 0.25, 0.9179], ["O", "4c", 0.3007, 0.25, 0.0471], ["O", "8d", 0.2266, 0.5512, 0.3482]], "relaxed_in": "r²SCAN", "starting_structure": "a guess, made by putting other elements into another crystal's structure, and relaxing or resizing it with learned potentials"}, "ground_state": {"method": "r²SCAN", "program": "dft", "energy_above_hull_meV_per_atom": 0, "magnetic_order": "none"}, "notes_on_the_results": {"notes": ["Every transition is moved up by 0.99 eV, which makes the least direct gap 6.56 eV, as in HSE06. The band gap in HSE06 is 6.53 eV, and without phonons nothing is absorbed between the two.", "The transition across r²SCAN's least direct gap, at a point near k = (0.33, 0.13, 0), is weak: its Kane energy 2|p|²/m is 0.03 eV, as a mean over polarisations (0.00 along a, 0.01 along b and 0.07 along c). That is summed over the 2 transitions within about 0.03 eV of the lowest. The first transition at that point whose mean Kane energy is 1 eV or more lies 0.85 eV higher.", "Some polarisation reaches 1 per μm at 6.60 eV, and at 7.29 eV all of them do, a spread of 0.69 eV. By axis, it is first reached at 7.29 eV along a, 6.76 eV along b and 6.60 eV along c. In between, the strongest absorption falls back to 1.7 per μm, at 7.16 eV.", "Up to 14 eV, the mean ε₂, smoothed by 0.1 eV, has peaks of 2.4 at 7.6 eV, 2.1 at 8.9 eV and 2.1 at 9.7 eV."]}, "run_times": {"this_property": ["HSE06 single point with band energies (28 atoms, 12 k-points, bands at 8 k-points): 55 s on 16 vCPUs (Intel Xeon).", "r²SCAN single point with independent-particle optics (28 atoms, 36 k-points, 18-point k-mesh for the optics, 204 bands, k·p interpolation between the k-points): 2.0 min on 4 vCPUs (Intel Xeon).", "r²SCAN single point with independent-particle optics (28 atoms, 36 k-points, 1 k-point for the optics, 72 empty bands): 55 s on 4 vCPUs (Intel Xeon).", "Together these used 26 vCPU-minutes."]}}